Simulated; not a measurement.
{"material": "amorphous Sc₀.₉Ta₀.₁O₁.₆ on InGaAs₂", "family": "amorphous insulators on silicon, germanium and other cubic channels", "design": {"channel": "InGaAs2", "host": "Sc", "guest": "Ta", "share": 0.1, "nitrogen": 0}, "what": "one cell of amorphous Sc₀.₉Ta₀.₁O₁.₆", "formula": "Sc36Ta4O64", "method": "Quenched from the melt with the learned potential PET-MAD, which also gave the vibrations, and relaxed with its cell in r²SCAN (our DFT code). The gap with vibrations is from one snapshot, so its difference from the gap at rest is noisy. A gap is at Γ. It passes over one filled level for every 20 anions, and up to as many empty ones that are spread over fewer than ten atoms. Our DFT code is version 0.2.0, and VASP is version 6.6.1, in our patched build r10. PET-MAD gives forces in two ways, as the gradient of its energy and by a quicker direct prediction, which needn't agree with it. This cell was quenched with the gradient, and the glasses in the method's own check against measurements with the direct forces. The optical permittivity is from r²SCAN in VASP.", "check_against_measurements": {"summary": "This method failed its check, against internal photoemission from one group on 12 channels and photoemission from seven groups on silicon. Between channels, a change in the insulator's conduction edge over the channel's valence edge was 0.68 eV off (root mean square), where 0.5 was allowed and predicting no change gives 0.70. A change of insulator was 0.69 eV off for electrons, against 0.64, and 0.87 for holes, against 0.92. Without silica, both were about twice as far off as predicting no change. Against internal photoemission, the conduction edges of insulators other than silica lay 0.5 eV too low on silicon, on average, and 0.5 eV too high on germanium. Barriers for holes were 0.7 eV too high on average, and Al₂O₃'s and HfO₂'s on silicon 0.9 to 2.3 eV too high. Nine of the alloy channels weren't compared, SiGe among them. The channel's gap, which the barrier for electrons subtracts, is unchecked, as are the density, the permittivity and the bonds.", "properties": {}}, "caveats": ["By our own rule, a cell is partly crystallised if its cations' strongest Bragg peak is over half a perfect crystal's. Glassy ones have 0.15 to 0.4 of it, and some lie between.", "The hybrid's gaps of these glasses can miss those of real films by about 2 eV either way. Silica's is 9.9 eV against a measured 8.9 (Afanas'ev and Stesmans, 2000)."], "quench_ps": 14.4, "partly_crystallised": false, "density_g_cm3": 4.267, "optical_permittivity_zz": 4.257, "gap_ev": {"r2scan": 4.111, "hse06": 5.242, "dielectric_dependent_pbe0": 5.865, "dielectric_dependent_pbe0_with_vibrations": 5.737}, "cations": {"Sc": {"anions_around": 6.028, "median_bond_angstrom": 2.113}, "Ta": {"anions_around": 6.0, "median_bond_angstrom": 1.989}}, "largest_force_left_ev_angstrom": 0.031, "structure_from_learned_potential": {"lattice_angstrom": [[10.945, 0.0, 0.0], [0.0, 10.945, 0.0], [0.0, 0.0, 10.945]], "sites_fractional": [["O", 0.4355, 0.4863, 0.4077], ["Sc", 0.103, 0.3625, 0.316], ["Sc", 0.5429, 0.7833, 0.7379], ["O", 0.3669, 0.3974, 0.0279], ["Sc", 0.5956, 0.1333, 0.2686], ["O", 0.2114, 0.7667, 0.0726], ["O", 0.2188, 0.2264, 0.9278], ["Sc", 0.1848, 0.3883, 0.0264], ["O", 0.4696, 0.2323, 0.8869], ["O", 0.7825, 0.093, 0.8289], ["Sc", 0.0764, 0.0989, 0.1753], ["O", 0.6416, 0.4262, 0.5324], ["O", 0.6043, 0.0411, 0.9787], ["O", 0.3708, 0.0852, 0.5086], ["Sc", 0.029, 0.5672, 0.5333], ["Sc", 0.5618, 0.3741, 0.9992], ["O", 0.1692, 0.7809, 0.8132], ["O", 0.2705, 0.2788, 0.3843], ["Sc", 0.8598, 0.1326, 0.3617], ["O", 0.0573, 0.6054, 0.7107], ["O", 0.8867, 0.4426, 0.7631], ["Sc", 0.8375, 0.8798, 0.2076], ["O", 0.2559, 0.8733, 0.5491], ["Ta", 0.0158, 0.5229, 0.8627], ["O", 0.647, 0.7645, 0.8918], ["O", 0.9949, 0.2006, 0.7618], ["O", 0.4213, 0.4108, 0.6693], ["O", 0.4972, 0.9858, 0.3204], ["O", 0.7326, 0.2675, 0.0211], ["O", 0.9696, 0.2386, 0.2594], ["Sc", 0.0906, 0.0947, 0.8901], ["Sc", 0.5927, 0.1288, 0.7912], ["Sc", 0.5414, 0.004, 0.5245], ["O", 0.6442, 0.5994, 0.3471], ["O", 0.2278, 0.4945, 0.2331], ["O", 0.2477, 0.23, 0.6576], ["O", 0.7743, 0.7998, 0.3571], ["Sc", 0.394, 0.28, 0.5341], ["O", 0.6469, 0.6369, 0.6572], ["Sc", 0.7567, 0.7469, 0.5356], ["Ta", 0.6071, 0.4314, 0.3471], ["O", 0.404, 0.6847, 0.6644], ["O", 0.5465, 0.1801, 0.6163], ["O", 0.1862, 0.2581, 0.1661], ["O", 0.9041, 0.6643, 0.8871], ["Sc", 0.8971, 0.0387, 0.6827], ["Sc", 0.2978, 0.6128, 0.3558], ["O", 0.6504, 0.5029, 0.9058], ["Sc", 0.9768, 0.7847, 0.748], ["Sc", 0.3394, 0.1108, 0.3316], ["Sc", 0.86, 0.3696, 0.1435], ["O", 0.9494, 0.1357, 0.0162], ["Sc", 0.8573, 0.2806, 0.8579], ["Sc", 0.0878, 0.6458, 0.1685], ["O", 0.3851, 0.943, 0.0672], ["Sc", 0.6978, 0.2523, 0.55], ["O", 0.2715, 0.0135, 0.8301], ["O", 0.5437, 0.413, 0.1844], ["Sc", 0.2539, 0.0309, 0.6397], ["Sc", 0.7099, 0.4794, 0.7333], ["O", 0.9641, 0.9881, 0.3023], ["O", 0.7691, 0.5243, 0.1351], ["O", 0.4111, 0.7367, 0.2806], ["O", 0.8303, 0.8664, 0.6544], ["Sc", 0.3672, 0.3557, 0.2227], ["Sc", 0.3551, 0.127, 0.0066], ["O", 0.6861, 0.0934, 0.433], ["O", 0.4147, 0.8009, 0.8871], ["Sc", 0.0639, 0.2394, 0.5958], ["O", 0.4284, 0.1785, 0.1715], ["O", 0.0864, 0.0554, 0.5559], ["Sc", 0.832, 0.615, 0.292], ["Sc", 0.3161, 0.3298, 0.7998], ["Ta", 0.2618, 0.8618, 0.933], ["Sc", 0.5802, 0.7913, 0.3204], ["Sc", 0.7495, 0.6588, 0.9989], ["Sc", 0.1032, 0.894, 0.4395], ["O", 0.5419, 0.9664, 0.7126], ["O", 0.1029, 0.5616, 0.0106], ["O", 0.1636, 0.0052, 0.0377], ["O", 0.924, 0.7248, 0.1719], ["Sc", 0.4881, 0.5513, 0.5804], ["O", 0.0398, 0.7727, 0.561], ["O", 0.1681, 0.4335, 0.8332], ["Sc", 0.2269, 0.718, 0.6417], ["O", 0.8309, 0.9113, 0.0214], ["O", 0.862, 0.6021, 0.4776], ["O", 0.0488, 0.3855, 0.4921], ["O", 0.7428, 0.3193, 0.3218], ["Sc", 0.2913, 0.8556, 0.2111], ["O", 0.8763, 0.1798, 0.5445], ["O", 0.9601, 0.3853, 0.9805], ["O", 0.7056, 0.2934, 0.7406], ["O", 0.1638, 0.7484, 0.3125], ["Ta", 0.7793, 0.0693, 0.011], ["O", 0.6535, 0.7899, 0.1436], ["O", 0.9822, 0.4953, 0.253], ["Sc", 0.5524, 0.8661, 0.0093], ["O", 0.2156, 0.5878, 0.5117], ["O", 0.511, 0.2653, 0.3779], ["O", 0.5842, 0.8223, 0.5078], ["O", 0.2047, 0.0019, 0.2928], ["O", 0.7564, 0.0701, 0.1936], ["O", 0.0116, 0.9578, 0.7941]]}, "structure_after_r2scan": {"lattice_angstrom": [[11.025, 0.128, -0.003], [0.128, 10.995, -0.006], [-0.003, -0.006, 10.808]], "sites_fractional": [["O", 0.4376, 0.49, 0.4017], ["Sc", 0.1049, 0.3617, 0.3165], ["Sc", 0.5405, 0.7857, 0.7332], ["O", 0.3634, 0.3948, 0.0256], ["Sc", 0.5974, 0.1357, 0.2678], ["O", 0.2182, 0.7568, 0.0714], ["O", 0.223, 0.2189, 0.9298], ["Sc", 0.1825, 0.3822, 0.0264], ["O", 0.4704, 0.2333, 0.8844], ["O", 0.7819, 0.0936, 0.8272], ["Sc", 0.0756, 0.0972, 0.1767], ["O", 0.6412, 0.4291, 0.5323], ["O", 0.6029, 0.0446, 0.9822], ["O", 0.3727, 0.0866, 0.5049], ["Sc", 0.0331, 0.5676, 0.5327], ["Sc", 0.5634, 0.3747, 0.9955], ["O", 0.1692, 0.7769, 0.8141], ["O", 0.2777, 0.2808, 0.3798], ["Sc", 0.86, 0.134, 0.3624], ["O", 0.0555, 0.6039, 0.712], ["O", 0.8871, 0.438, 0.7599], ["Sc", 0.8388, 0.8802, 0.2101], ["O", 0.2569, 0.8748, 0.5465], ["Ta", 0.0115, 0.5187, 0.862], ["O", 0.6466, 0.767, 0.889], ["O", 0.994, 0.1966, 0.766], ["O", 0.4162, 0.4103, 0.6671], ["O", 0.5028, 0.9889, 0.3196], ["O", 0.7308, 0.2677, 0.0219], ["O", 0.9709, 0.2389, 0.2634], ["Sc", 0.0917, 0.0909, 0.892], ["Sc", 0.5943, 0.1299, 0.79], ["Sc", 0.5436, 0.0084, 0.5234], ["O", 0.6444, 0.6029, 0.3505], ["O", 0.2265, 0.4938, 0.2331], ["O", 0.2475, 0.2277, 0.6565], ["O", 0.7718, 0.8006, 0.3573], ["Sc", 0.3941, 0.2784, 0.5325], ["O", 0.6446, 0.6377, 0.6562], ["Sc", 0.7552, 0.7477, 0.5382], ["Ta", 0.6098, 0.4356, 0.3436], ["O", 0.4045, 0.687, 0.6606], ["O", 0.547, 0.182, 0.6151], ["O", 0.183, 0.2536, 0.1666], ["O", 0.8993, 0.6607, 0.8867], ["Sc", 0.9005, 0.0374, 0.6817], ["Sc", 0.298, 0.6149, 0.3534], ["O", 0.6521, 0.5047, 0.9066], ["Sc", 0.9766, 0.7838, 0.7509], ["Sc", 0.3399, 0.1096, 0.3259], ["Sc", 0.8593, 0.3685, 0.147], ["O", 0.9468, 0.1341, 0.0178], ["Sc", 0.855, 0.2796, 0.8588], ["Sc", 0.0879, 0.6437, 0.1679], ["O", 0.3821, 0.9449, 0.0685], ["Sc", 0.6961, 0.2545, 0.5489], ["O", 0.2675, 0.0096, 0.829], ["O", 0.5444, 0.4146, 0.1799], ["Sc", 0.2563, 0.0319, 0.6376], ["Sc", 0.7116, 0.4809, 0.7309], ["O", 0.9646, 0.9869, 0.3059], ["O", 0.7679, 0.5241, 0.1408], ["O", 0.4093, 0.7417, 0.2846], ["O", 0.8329, 0.8669, 0.6545], ["Sc", 0.3706, 0.3596, 0.222], ["Sc", 0.3666, 0.1266, 0.0032], ["O", 0.6882, 0.0956, 0.434], ["O", 0.4152, 0.802, 0.8864], ["Sc", 0.0618, 0.2401, 0.6007], ["O", 0.431, 0.1815, 0.171], ["O", 0.0858, 0.0564, 0.5592], ["Sc", 0.8331, 0.6164, 0.294], ["Sc", 0.3145, 0.3281, 0.799], ["Ta", 0.2606, 0.8585, 0.9329], ["Sc", 0.5781, 0.7938, 0.3206], ["Sc", 0.7453, 0.6589, 0.9992], ["Sc", 0.1028, 0.8959, 0.4403], ["O", 0.5373, 0.9705, 0.7144], ["O", 0.0996, 0.5562, 0.01], ["O", 0.1533, 0.9905, 0.0397], ["O", 0.9235, 0.7238, 0.1724], ["Sc", 0.4861, 0.55, 0.5797], ["O", 0.0452, 0.774, 0.5634], ["O", 0.1609, 0.4235, 0.8313], ["Sc", 0.2269, 0.7206, 0.6399], ["O", 0.8294, 0.9107, 0.021], ["O", 0.865, 0.6059, 0.4815], ["O", 0.0555, 0.3861, 0.4953], ["O", 0.7447, 0.3202, 0.3209], ["Sc", 0.2859, 0.8544, 0.21], ["O", 0.8762, 0.1828, 0.5462], ["O", 0.9562, 0.3832, 0.9826], ["O", 0.7026, 0.2965, 0.7423], ["O", 0.1617, 0.7502, 0.3114], ["Ta", 0.7798, 0.069, 0.0106], ["O", 0.652, 0.7881, 0.1417], ["O", 0.9837, 0.4961, 0.2559], ["Sc", 0.5515, 0.8689, 0.0077], ["O", 0.2175, 0.5888, 0.5108], ["O", 0.5183, 0.2711, 0.3785], ["O", 0.585, 0.8269, 0.5114], ["O", 0.2044, 0.0036, 0.2944], ["O", 0.7585, 0.0705, 0.1954], ["O", 0.012, 0.9555, 0.7959]]}, "run_times": ["r²SCAN and HSE06 on the channel's crystal in our DFT code (8 atoms): 279 s on 16 vCPUs (AMD EPYC).", "melt and quench of the insulator on the channel with PET-MAD, 10 runs (246 atoms): 811 to 1,333 s each on 16 vCPUs (AMD EPYC, Intel Xeon).", "r²SCAN relaxation of the stack in our DFT code, 10 runs (246 atoms): 301 to 502 s each on 16 vCPUs (AMD EPYC).", "melt, quench and vibrations of the glass with PET-MAD, on its energy's gradient, 6 runs (104 atoms): 2,960 to 3,583 s each on 4 vCPUs (AMD EPYC).", "r²SCAN relaxation of the glass in our DFT code, 6 runs (104 atoms): 109 to 654 s each on 16 vCPUs (AMD EPYC, Intel Xeon).", "levels of the glass in our DFT code, once with HSE06 and twice with dielectric-dependent PBE0, 6 runs (104 atoms): 210 to 414 s each on 16 vCPUs (AMD EPYC)."]}